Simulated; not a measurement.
{"formula": "SrSnO3", "space_group": "Pm-3m", "property": "orbital make-up of the electronic states", "method": {"name": "r²SCAN, with Löwdin's projections of the states", "program": "our DFT code", "known_error": "In our tests on 61 crystals, our DFT code and VASP agreed within 0.05 eV on a centre and 1 point on a share nine times in ten, but another choice of orbitals often changes a share by 10 to 60% of itself, and typically moves a centre by 0.1 eV, or by 0.3 for an early metal's d and 0.7 for a metal's p."}, "notes": ["Our DFT code projects the states on free atoms' orbitals, made orthogonal by Löwdin's method, and our own script averages over energy, so counts and shares are approximate.", "A shell's centre is the mean energy of the middle 80% of its filled states, over all its element's atoms, and its marks are the means around their 10% and 90% points. Its count includes its share of the bonds, so a formally empty shell has one too.", "What a shell has below the lowest energy that is counted, as in the 2s bands of N, O and F, is left out, so its count can be short.", "Energies are from the valence-band top, and states are counted down to −12 eV, or −17 for Sn 5s. A shell may have gaps between its marks, so its centre is a mean and needn't be a level. Weight in a distant band can pull a mark far out, and the centre too.", "The shares of the highest filled and the lowest empty state are means over any states that are degenerate with them. Those within 0.3 eV can differ, since a flatter band nearby can outweigh that state.", "The rest of the states lies in shells that aren't named, such as most elements' outer s, or in no orbital, as between the atoms. Most metals' empty p shells aren't projected on, so their neighbours' counts and shares take in part of that weight.", "The empty d shell of Sr is projected on for the shares, and not for the counts.", "The d shell of Sr is wide enough to take in part of the neighbours' states, so its weight in the filled states can be too high.", "These states are calculated without spin–orbit coupling, which would split Sn 5p.", "The remaining notes are on the crystal's structure and ground state.", "The gap of an oxide of Zn, Cd, In or tetravalent Sn in r²SCAN is often half the real one."], "values": {"filled_shells": {"Sn 5s": {"electrons_per_atom": 0.6, "centre_eV": -6.87, "lower_mark_eV": -10.1, "upper_mark_eV": -4.6}, "Sn 5p": {"electrons_per_atom": 0.9, "centre_eV": -3.96, "lower_mark_eV": -6.0, "upper_mark_eV": -2.0}, "O 2p": {"electrons_per_atom": 5.2, "centre_eV": -1.9, "lower_mark_eV": -4.9, "upper_mark_eV": -0.6}}, "shares_within_0.3_eV_of_the_valence_band_top_percent": {"O 2p": 97, "Sr 4d": 1, "the rest": 1}, "shares_within_0.3_eV_of_the_conduction_band_bottom_percent": {"Sn 5s": 61, "O 2p": 4, "Sn 5p": 1, "the rest": 34}, "shares_of_the_highest_filled_state_percent": {"O 2p": 99, "the rest": 1}, "shares_of_the_lowest_empty_state_percent": {"Sn 5s": 63, "the rest": 37}}, "structure": {"cell": {"a": 4.06}, "sites": [["Sr", "1a", 0, 0, 0], ["Sn", "1b", 0.5, 0.5, 0.5], ["O", "3c", 0, 0.5, 0.5]], "relaxed_in": "r²SCAN", "starting_structure": "a calculated one from the Materials Project"}, "ground_state": {"method": "r²SCAN", "program": "our DFT code", "energy_above_hull_meV_per_atom": 35, "magnetic_order": "none"}, "notes_on_the_results": {"notes": ["The remaining notes are on the crystal's structure and ground state.", "The crystal lies 35 meV per atom above another structure of this formula, a measured one (COD 9014162) in space group Pnma."]}, "run_times": {"this_property": ["Our DFT code, r²SCAN single point with density of states, 2 runs (5 atoms, 6×6×6 k-mesh, 14×14×14 k-mesh for the density of states): 3 to 9 s each on 4 vCPUs.", "Of these, the runs added for the analysis of the shells used 12 vCPU-seconds.", "Of these, the runs added for the analysis of the band edges used 36 vCPU-seconds."]}}